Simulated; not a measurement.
{"formula": "Tl2Mn2O7", "space_group": "Fd-3m", "property": "Bader charges", "method": {"name": "r²SCAN+U (U = 1.7 eV on Mn), with Bader's analysis of the density", "program": "our DFT code", "known_error": "In our tests on over 100 crystals, our DFT code's and VASP's mean charges of an element differed by 0.01 e in the median, and by about 0.3 e at most, in perchlorates, where our DFT code's match a calculation with all the electrons."}, "notes": ["A Bader charge is not an oxidation state: in a salt it's usually smaller, and in an alloy it also counts how the atoms share the space.", "Our own script averages the atoms' charges, and gives any maximum of the density on a bond between two like atoms of a non-metal or metalloid to those atoms.", "The values leave out spin–orbit coupling.", "The remaining notes are on the crystal's structure and ground state.", "In our tests on oxides, the gap in r²SCAN with a U missed measured ones by 0.5 eV on average, and was about as often too wide as too narrow.", "r²SCAN+U can choose the wrong magnetic order, or give one to a crystal that really has none."], "values": {"mean_charges_e": {"Tl": 1.7, "Mn": 2.04, "O": -1.07}, "mean_basin_volumes_Å3": {"Tl": 14.7, "Mn": 6.8, "O": 11.3}}, "structure": {"origin_choice": 2, "cell": {"a": 9.92}, "sites": [["Tl", "16c", 0, 0, 0], ["Mn", "16d", 0.5, 0.5, 0.5], ["O", "8a", 0.125, 0.125, 0.125], ["O", "48f", 0.4247, 0.125, 0.125]], "relaxed_in": "r²SCAN+U (U = 1.7 eV on Mn)", "starting_structure": "a calculated one from the Materials Project"}, "ground_state": {"method": "r²SCAN+U", "program": "our DFT code", "energy_above_hull_meV_per_atom": 0, "magnetic_order": "ferromagnetic"}, "notes_on_the_results": {"notes": ["The remaining notes are on the crystal's structure and ground state.", "The gap depends on the magnetic order: on the k-points of the final runs in r²SCAN+U, an order with opposed spins at +12.3 meV per Mn has a gap about 0.7 eV wider than the given order's."]}, "run_times": {"this_property": ["Our DFT code, r²SCAN+U single point with Bader charges (22 atoms, 6×6×6 k-mesh, spin-polarised): 51 s on 4 vCPUs (AMD EPYC)."]}}